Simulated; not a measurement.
{"fragment": "B", "formula": "B", "face": "RuAl(100)", "about": "Part of a survey of atoms and small clusters of C, B, Si and P, some with N or O, which a precursor or co-reactant might leave in the thermal atomic layer deposition of RuAl on itself. The slab was cut from the crystal at rev-vdW-DF2's lattice (a = 2.993 Å), and is 8.8 Å thick, with its lowest 57% of atoms held and Al outermost. In rev-vdW-DF2 it had the lowest surface energy of 8 endings of 5 low-index faces that aren't polar, each in its smallest cell, at chemical potentials midway between those of the film's equilibria with its two neighbouring solids. In rev-vdW-DF2's tests of this slab with Cl, CO and an adatom, a finer k-mesh than the energies' moved an energy of adsorption by up to 0.02 eV (0.9%), a wider cell (where the site was the same) by 0.02 eV (0.9%), and more held layers by 0.02 eV (1.2%), where the percentages are of those energies' mean size.", "method": "Plane-wave PAW DFT. rev-vdW-DF2 made the structures and vibrations, from starts that learned potentials proposed, and r²SCAN+rVV10, optB88-vdW and RPBE are single points on those structures. optB88-vdW is close kin to rev-vdW-DF2, so their agreement shows little, and RPBE has no dispersion, so it binds large fragments too weakly. A star marks what is adsorbed. Each fragment is alone in its cell on a clean face, where a film that grows is crowded and rough. Energies are electronic, with no zero-point energy unless they say so. The slab is Al48Ru36, with its lowest 48 atoms held, in a cell of 1.07 nm² by 22.5 Å, with a dipole correction. Its k-mesh is 2×2 shifted for structures and 3×3 for energies, which are extrapolated from a Gaussian smearing of 0.2 eV. Each energy had a search for lower electronic states. rev-vdW-DF2's also tested for a magnet, and the other methods have spin only where it found one. Free molecules and solids were relaxed in rev-vdW-DF2 too, in cells and meshes of their own, and each method has one cutoff for them and the slab. Atoms count as bonded within 1.22 times the sum of their covalent radii plus 0.1 Å, and hollows of different stacking aren't told apart. Wavenumbers are with the slab held still, so by the reduced mass the stretch of a bond to one of its atoms is too low, by up to about half where that atom is much the lighter.", "search": "The learned potential PET-MAD relaxed 32 starts, which were made by docking it at random sites. Another learned potential relaxed 48 more starts. DFT relaxed 3 of the proposed structures.", "known_errors": ["Against 9 binding energies of H, O and small molecules on Ru, Rh and Ir, derived from measurements, the mean absolute error was 0.33 eV (29% of the mean size) in rev-vdW-DF2, 0.49 (43%) in r²SCAN+rVV10, 0.33 (29%) in optB88-vdW and 0.29 (25%) in RPBE. In rev-vdW-DF2, all of them were too strong. RPBE's error is mostly that of NH₃ and two alkanes, which it binds too weakly or not at all. In rev-vdW-DF2, 7 differences between them of over 0.2 eV (0.61 on average) were 25% off, and 100% had the right sign. So rev-vdW-DF2 missed our pass mark (0.2 eV and 25%, with differences under 50% off and 85% right in sign). Trends between faces are barely tested. No measured case had a halogen, a precursor or a large ligand, or was on Mo or a compound.", "No measured case had B, Si, P, a bare cluster or a C–C scission, and the error in an energy of formation grows with each atom.", "A random 75 early fragments were searched again, about three times as hard and from another seed. In rev-vdW-DF2 that found a state over 0.1 eV lower (3% of a mean formation energy) in 6 of them, by at most 0.8 eV. The larger ones among them had had about 50 to 65 starts on PET-MAD, where later ones have 112."], "formation_energy_eV": {"reaction": "BH3(g) → B* + 1.5 H2(g)", "rev-vdW-DF2": 0.68, "r²SCAN+rVV10": 0.92, "optB88-vdW": 0.77, "RPBE": 0.72, "range": "0.24 eV, 31% of their mean size (0.24 eV without RPBE)", "signs": "agree"}, "in_rev-vdW-DF2": {"bonded": "B to 4 Al and 1 Ru", "bonds_to_the_slab_Å": {"B1–Al(s)": [2.16, 2.16, 2.16, 2.16], "B1–Ru(s)": [2.34]}, "bader_charge_e": -2.22, "work_function_eV": {"clean": 3.36, "with_it": 3.98}, "d_band_centre_of_the_bonded_atoms_when_clean_eV": -1.24, "largest_move_of_a_slab_atom_Å": 0.19, "wavenumbers_cm-1": "335 485 500", "poses_and_their_eV_above_it_on_the_structures_mesh": [["B to 4 Al and 1 Ru", 0.0], ["B to 2 Al and 2 Ru", 0.54]], "structure_Å": "B1 0.00 0.00 0.90; Ru(s) 0.00 0.00 -1.45; Al(s) -0.41 1.99 0.15; Al(s) 1.99 0.39 0.15; Al(s) -1.99 -0.39 0.15; Al(s) 0.41 -1.99 0.15"}, "run_times": ["a search for a fragment's poses with the learned potential PET-MAD (85 atoms): 115 s on 16 vCPUs (Intel Xeon).", "relaxations with a learned potential, and not DFT (85 atoms): 2 s on one shared H100.", "rev-vdW-DF2 relaxation of a slab, 4 runs (84 to 85 atoms): 28 to 81 s each on 16 vCPUs (AMD EPYC, Intel Xeon).", "rev-vdW-DF2 single point on a slab, with a search for lower electronic states, 3 runs (84 to 85 atoms): 15 to 500 s each on 16 vCPUs (AMD EPYC, Intel Xeon).", "r²SCAN+rVV10 single point on a slab, with a search for lower electronic states, 2 runs (84 to 85 atoms): 93 to 132 s each on 16 vCPUs (AMD EPYC).", "optB88-vdW single point on a slab, with a search for lower electronic states, 2 runs (84 to 85 atoms): 25 to 40 s each on 16 vCPUs (AMD EPYC).", "RPBE single point on a slab, with a search for lower electronic states, 2 runs (84 to 85 atoms): 26 to 44 s each on 16 vCPUs (AMD EPYC, Intel Xeon).", "rev-vdW-DF2 force constants of an adsorbate by finite differences in the DFT code (85 atoms): 398 s on 16 vCPUs (Intel Xeon)."]}